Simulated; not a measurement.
{"formula": "ScAuSn", "space_group": "F-43m", "property": "vacancy", "of": {"defect": "Sn vacancy", "ends_as": "Au on Sn's site beside a vacancy of Au", "charge": 0}, "method": {"name": "r²SCAN supercell, relaxed in a fixed cell", "program": "dft", "known_error": "In 25 pure metals the vacancy's energy was 0.3 eV from the measured one on average and up to 1.1 eV off, and five vacancies other than O's in compounds with a gap were 0.2 to 1.1 eV too low; no alloy or metallic compound was checked, and of magnetic compounds only two oxides, whose O vacancies were 0.3 and 0.9 eV too high."}, "notes": ["It is in a supercell of 60 atoms that repeats every 12.1 Å.", "In the compound the chemical potential of Sn is at most its element's, and wherever it is lower, the vacancy costs less by as much.", "This functional tends to spread holes that may really be localised, with a distortion and a deep level, and no starting structure was made to localise a single one.", "Only the neutral defect was calculated, though in a crystal with a gap a charged one may cost less.", "The values leave out spin–orbit coupling.", "The remaining notes are on the crystal's structure and ground state.", "In an intermetallic compound, boride, carbide or silicide of a transition metal, the gap in r²SCAN can be too wide as well as too narrow.", "With spin–orbit coupling a gap in r²SCAN is usually too narrow, so it needn't be nearer the real one than the gap without."], "caution": "Some of these results are doubtful; see the notes after them.", "structure": {"cell": {"a": 6.464}, "sites": [["Sc", "4a", 0, 0, 0], ["Au", "4c", 0.25, 0.25, 0.25], ["Sn", "4b", 0.5, 0.5, 0.5]], "relaxed_in": "r²SCAN", "starting_structure": "a measured one from the Crystallography Open Database"}, "values": {"formation_energy_with_its_atom_put_in_its_element_eV": 3.11, "the_same_with_no_atom_moved_eV": 3.94, "element_as": "grey Sn (space group Fd-3m)", "change_of_net_moment_muB": 0.0}, "ground_state": {"method": "r²SCAN", "program": "dft", "energy_above_hull_meV_per_atom": 0, "magnetic_order": "none"}, "notes_on_the_results": {"notes": ["Relaxing moves the nearest atoms: 4 Au by between 2.73 Å inwards and 0.05 Å outwards; 6 Sc by 0.14 Å inwards on average. One Au atom moves into the empty site and leaves its own, so the defect is an antisite beside a vacancy of Au. The distances that shorten by 0.4 Å or more, to under 3.6 Å, are 3 Au–Sc from 5.36 to 3.09 Å and 3 Au–Au from 4.57 to 2.83 Å.", "The crystal's gap in r²SCAN is 0.23 eV, and the vacancy leaves 2.0 holes in the valence band or near it. Electrons or holes crowd the band of so small a cell, and an estimate of that, 0.20 eV, has been taken off the energy. Even so, the vacancy's energy can lie 0.5 eV from a lone one's.", "One Sn lies 7.9 Å away, about as far as the supercell reaches, yet its bond to one Sc, which is 5.6 Å from the defect, goes from 3.23 to 3.37 Å. So the distortion may be that of the defect and its copies together, and a lone one's may differ. A learned potential (PET-OMat) gave DFT its first guess. It also pushed the atoms around this vacancy to look for other minima, and the lowest that it reached in that way led DFT to the form that counts. Such a search can miss a still lower one. Also relaxed: the same site from its first guess, 0.69 eV higher (its largest move is Sc's 0.05 Å)."]}, "run_times": {"this_property": ["The learned potential PET-OMat, relaxations of a supercell with a vacancy (59 atoms, 1 defect position): 44 s on 16 vCPUs (AMD EPYC).", "r²SCAN relaxation in a fixed cell, 4 runs (2×2×2 k-mesh): from 25 s (59 atoms, 4 steps) to 55 s (60 atoms, 5 steps) on 16 vCPUs (AMD EPYC), summing to 3.1 min.", "r²SCAN single point, 7 runs (59 atoms): from 31 s to 1.9 min (both of those: 2×2×2 k-mesh, spin-polarised) on 16 vCPUs (AMD EPYC), summing to 8.1 min.", "r²SCAN single point, 3 runs: from 4 s (3 atoms, 160 k-points) to 52 s (59 atoms, 2×2×2 k-mesh) on 4 vCPUs (AMD EPYC), summing to 62 s.", "Together these used 3.2 vCPU-hours.", "Its runs, timed or not, include those on the perfect crystal, but not any shared ones behind its element's energy."]}}